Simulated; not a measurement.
{"formula": "Sc3CO2", "space_group": "Immm", "property": "Bader charges", "method": {"name": "r²SCAN, with Bader's analysis of the density", "program": "our DFT code", "known_error": "In our tests on over 100 crystals, our DFT code's and VASP's mean charges of an element differed by 0.01 e in the median, and by about 0.3 e at most, in perchlorates, where our DFT code's match a calculation with all the electrons."}, "notes": ["A Bader charge is not an oxidation state: in a salt it's usually smaller, and in an alloy it also counts how the atoms share the space.", "Our own script averages the atoms' charges, and gives any maximum of the density on a bond between two like atoms of a non-metal or metalloid to those atoms.", "Electrons between the atoms, as in an electride, count as an atom's unless the density has a maximum there."], "values": {"mean_charges_e": {"Sc": 1.76, "C": -2.23, "O": -1.52}, "mean_basin_volumes_Å3": {"Sc": 9.2, "C": 16.1, "O": 12.8}}, "structure": {"cell": {"a": 3.204, "b": 4.502, "c": 9.614}, "sites": [["Sc", "2a", 0, 0, 0], ["Sc", "4i", 0, 0, 0.3391], ["C", "2d", 0.5, 0, 0.5], ["O", "4j", 0.5, 0, 0.1668]], "relaxed_in": "r²SCAN", "starting_structure": "a calculated one from the Alexandria database"}, "ground_state": {"method": "r²SCAN", "program": "our DFT code", "energy_above_hull_meV_per_atom": 0, "magnetic_order": "none"}, "run_times": {"this_property": ["Our DFT code, r²SCAN single point with Bader charges (6 atoms, 1,280 k-points): 14 s on 4 vCPUs (AMD EPYC)."]}}